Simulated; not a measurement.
{"formula": "NaAgTeSe3", "space_group": "P2_1/m", "property": "orbital make-up of the electronic states", "method": {"name": "r²SCAN+rVV10, with Löwdin's projections of the states", "program": "our DFT code", "known_error": "In our tests on 61 crystals, our DFT code and VASP agreed within 0.05 eV on a centre and 1 point on a share nine times in ten, but another choice of orbitals often changes a share by 10 to 60% of itself, and typically moves a centre by 0.1 eV, or by 0.3 for an early metal's d and 0.7 for a metal's p."}, "notes": ["Our DFT code projects the states on free atoms' orbitals, made orthogonal by Löwdin's method, and our own script averages over energy, so counts and shares are approximate.", "A shell's centre is the mean energy of the middle 80% of its filled states, over all its element's atoms, and its marks are the means around their 10% and 90% points. Its count includes its share of the bonds, so a formally empty shell has one too.", "Energies are from the valence-band top, and states are counted down to −12 eV, or −17 for Te 5s, Te 5p and Se 4p. A shell may have gaps between its marks, so its centre is a mean and needn't be a level. Weight in a distant band can pull a mark far out, and the centre too.", "The shares of the highest filled and the lowest empty state are means over any states that are degenerate with them. Those within 0.3 eV can differ, since a flatter band nearby can outweigh that state.", "The rest of the states lies in shells that aren't named, such as most elements' outer s, or in no orbital, as between the atoms. Most metals' empty p shells aren't projected on, so their neighbours' counts and shares take in part of that weight.", "These states are calculated without spin–orbit coupling, which would split Se 4p and Te 5p.", "The remaining notes are on the crystal's structure and ground state.", "r²SCAN+rVV10 puts Cu's and Ag's filled d levels too high, so such a compound's gap is typically 0.6 to 1.1 eV too narrow, and can close."], "structure": {"cell": {"a": 7.357, "b": 4.072, "c": 10.696, "beta": 103.07}, "sites": [["Na", "2e", 0.1399, 0.25, 0.1607], ["Ag", "2e", 0.8806, 0.25, 0.4451], ["Te", "2e", 0.3618, 0.25, 0.8287], ["Se", "2e", 0.0034, 0.25, 0.6982], ["Se", "2e", 0.5262, 0.25, 0.318], ["Se", "2e", 0.7392, 0.25, 0.0097]], "relaxed_in": "r²SCAN+rVV10", "starting_structure": "a calculated one from the Alexandria database"}, "values": {"filled_shells": {"Ag 4d": {"electrons_per_atom": 9.9, "centre_eV": -3.47, "lower_mark_eV": -4.6, "upper_mark_eV": -1.7}, "Te 5s": {"electrons_per_atom": 2.0, "centre_eV": -11.58, "lower_mark_eV": -14.6, "upper_mark_eV": -3.7}, "Te 5p": {"electrons_per_atom": 3.2, "centre_eV": null, "lower_mark_eV": null, "upper_mark_eV": -2.9}, "Se 4p": {"electrons_per_atom": 4.7, "centre_eV": -2.42, "lower_mark_eV": -5.0, "upper_mark_eV": -0.6}}, "shares_within_0.3_eV_of_the_valence_band_top_percent": {"Se 4p": 79, "Ag 4d": 14, "Te 5s": 4, "Te 5p": 1, "the rest": 2}, "shares_within_0.3_eV_of_the_conduction_band_bottom_percent": {"Te 5p": 45, "Se 4p": 40, "Ag 4d": 1, "the rest": 14}, "shares_of_the_highest_filled_state_percent": {"Se 4p": 83, "Ag 4d": 16, "the rest": 1}, "shares_of_the_lowest_empty_state_percent": {"Te 5p": 48, "Se 4p": 33, "Ag 4d": 1, "the rest": 18}}, "ground_state": {"method": "r²SCAN+rVV10", "program": "our DFT code", "energy_above_hull_meV_per_atom": 64, "magnetic_order": "none"}, "notes_on_the_results": {"notes": ["Part of Te 5p lies far down, among the s bands, which pull its lower mark down to −9.9 eV, and can pull its centre too, which comes out at −4.77 eV, so neither is given as a value."]}, "run_times": {"this_property": ["Our DFT code, r²SCAN+rVV10 single point with density of states (12 atoms, 84 k-points, 672-point k-mesh for the density of states): 61 s on 16 vCPUs (Intel Xeon)."]}}